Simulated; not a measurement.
{"formula": "PH2F3", "space_group": "Cmc2_1", "property": "Bader charges", "method": {"name": "r²SCAN+rVV10, with Bader's analysis of the density", "program": "our DFT code", "known_error": "In our tests on over 100 crystals, our DFT code's and VASP's mean charges of an element differed by 0.01 e in the median, and by about 0.3 e at most, in perchlorates, where our DFT code's match a calculation with all the electrons."}, "notes": ["A Bader charge is not an oxidation state: in a salt it's usually smaller, and in an alloy it also counts how the atoms share the space.", "Our own script averages the atoms' charges, and gives any maximum of the density on a bond between two like atoms of a non-metal or metalloid to those atoms.", "The remaining notes are on the crystal's structure and ground state.", "In a crystal of molecules, the gap in r²SCAN+rVV10 was typically 35 to 45% narrower than by G₀W₀ in our tests."], "structure": {"cell": {"a": 5.424, "b": 8.013, "c": 5.979}, "sites": [["P", "4a", 0, 0.1831, 0], ["H", "8b", 0.2282, 0.1078, 0.022], ["F", "4a", 0, 0.1381, 0.7305], ["F", "4a", 0, 0.2283, 0.2677], ["F", "4a", 0, 0.3731, 0.9409]], "relaxed_in": "r²SCAN+rVV10", "starting_structure": "a calculated one from the Materials Project"}, "values": {"mean_charges_e": {"P": 3.49, "H": -0.51, "F": -0.82}, "mean_basin_volumes_Å3": {"P": 4.1, "H": 8.2, "F": 14.8}}, "ground_state": {"method": "r²SCAN+rVV10", "program": "our DFT code", "energy_above_hull_meV_per_atom": 62, "magnetic_order": "none"}, "notes_on_the_results": {"notes": ["The remaining notes are on the crystal's structure and ground state.", "The crystal lies 62 meV per atom above another structure of this formula, one built by analogy with a form of AsCl₂F₃, in space group P4/n, made of separate PF₆ and PH₄ groups."]}, "run_times": {"this_property": ["Our DFT code, r²SCAN+rVV10 single point with Bader charges (12 atoms, 320 k-points): 19 s on 4 vCPUs (AMD EPYC)."]}}